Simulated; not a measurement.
{"fragment": "cyclo[C(C)CHCHCHCH]", "formula": "C6H4", "face": "Rh(211)", "about": "Part of a network of reactions for the thermal atomic layer deposition of Rh on itself. The slab was cut from the crystal at rev-vdW-DF2's lattice (a = 3.811 Å), and is 8.4 Å thick, with its lowest 50% of atoms held. It has (111) terraces three atoms wide, between (100) steps. In rev-vdW-DF2's tests of this slab with Cl, CO and an adatom, a finer k-mesh than the energies' moved an energy of adsorption by up to 0.02 eV (1.3%), a wider cell (where the site was the same) by 0.006 eV (0.4%), and more held layers by 0.03 eV (1.7%), where the percentages are of those energies' mean size. The clean slab has no moment in rev-vdW-DF2, but r²SCAN+rVV10 has a magnetic state that is 2 meV an atom lower, which isn't used.", "method": "Plane-wave PAW DFT. rev-vdW-DF2 made the structures and vibrations, from starts that learned potentials proposed, and r²SCAN+rVV10, optB88-vdW and RPBE are single points on those structures. optB88-vdW is close kin to rev-vdW-DF2, so their agreement shows little, and RPBE has no dispersion, so it binds large fragments too weakly. A star marks what is adsorbed. Each fragment is alone in its cell on a clean face, where a film that grows is crowded and rough. Energies are electronic, with no zero-point energy unless they say so. The slab is Rh72, with its lowest 36 atoms held, in a cell of 1.07 nm² by 25 Å, with a dipole correction. Its k-mesh is 2×2 shifted for structures and 3×3 for energies, which are extrapolated from a Gaussian smearing of 0.2 eV. Each energy had a search for lower electronic states. rev-vdW-DF2's also tested for a magnet, and the other methods have spin only where it found one. Free molecules and solids were relaxed in rev-vdW-DF2 too, in cells and meshes of their own, and each method has one cutoff for them and the slab. Atoms count as bonded within 1.22 times the sum of their covalent radii plus 0.1 Å, and hollows of different stacking aren't told apart. Wavenumbers are with the slab held still, so by the reduced mass the stretch of a bond to one of its atoms is too low, by up to about half where that atom is much the lighter.", "search": "The learned potential PET-MAD relaxed 112 starts, which were made by docking it at random sites. It then tried 96 changes to the lowest. Another learned potential relaxed 144 more starts. DFT relaxed 5 of the proposed structures.", "known_errors": ["Against 9 binding energies of H, O and small molecules on Ru, Rh and Ir, derived from measurements, the mean absolute error was 0.33 eV (29% of the mean size) in rev-vdW-DF2, 0.49 (43%) in r²SCAN+rVV10, 0.33 (29%) in optB88-vdW and 0.29 (25%) in RPBE. In rev-vdW-DF2, all of them were too strong. RPBE's error is mostly that of NH₃ and two alkanes, which it binds too weakly or not at all. In rev-vdW-DF2, 7 differences between them of over 0.2 eV (0.61 on average) were 25% off, and 100% had the right sign. So rev-vdW-DF2 missed our pass mark (0.2 eV and 25%, with differences under 50% off and 85% right in sign). Trends between faces are barely tested. No measured case had a halogen, a precursor or a large ligand, or was on Mo or a compound.", "A random 75 early fragments were searched again, about three times as hard and from another seed. In rev-vdW-DF2 that found a state over 0.1 eV lower (3% of a mean formation energy) in 6 of them, by at most 0.8 eV. The larger ones among them had had about 50 to 65 starts on PET-MAD, where later ones have 112."], "first_starts_that_became_something_else_on_PET-MAD": {"cyclo[C(C)CHCCHCH]* + H*": 3, "cyclo[CCCCHCHCH]* + H*": 1}, "formation_energy_eV": {"reaction": "6 CH4(g) → cyclo[C(C)CHCHCHCH]* + 10 H2(g)", "rev-vdW-DF2": 5.15, "r²SCAN+rVV10": 5.77, "optB88-vdW": 5.29, "RPBE": 7.31, "range": "2.16 eV, 37% of their mean size (0.62 eV without RPBE)", "signs": "agree"}, "in_rev-vdW-DF2": {"bonded": "C to 3 Rh; C to 1 Rh (×5)", "bonds_to_the_slab_Å": {"C1–Rh(s)": [1.97, 2.03, 2.03], "C2–Rh(s)": [2.49], "C3–Rh(s)": [2.12], "C5–Rh(s)": [2.22], "C7–Rh(s)": [2.22], "C9–Rh(s)": [2.2]}, "own_bonds_Å": {"C1–C2": 1.44, "C2–C3": 1.46, "C3–C5": 1.44, "C5–C7": 1.46, "C2–C9": 1.5, "C7–C9": 1.44}, "bader_charge_e": -0.44, "bader_charges_e": {"C1": -0.34, "C2": -0.04, "C3": -0.09, "C5": -0.08, "C7": -0.09, "C9": -0.09}, "work_function_eV": {"clean": 5.15, "with_it": 4.53}, "d_band_centre_of_the_bonded_atoms_when_clean_eV": -1.76, "largest_move_of_a_slab_atom_Å": 0.19, "wavenumbers_cm-1": "110 181 240 275 300 370 461 546 551 598 707 724 754 765 791 844 877 969 987 1023 1128 1216 1225 1298 1337 1353 3076 3077 3088 3131", "poses_and_their_eV_above_it_on_the_structures_mesh": [["C to 3 Rh; C to 1 Rh (×5)", 0.0], ["C to 3 Rh; C to 1 Rh (×4)", 0.07], ["C to 3 Rh; C to 1 Rh (×5)", 0.12], ["C to 4 Rh; C to 1 Rh (×5)", 0.27], ["C to 3 Rh; C to 1 Rh (×5)", 0.29]], "structure_Å": "C1 0.00 0.00 0.29; C2 -0.98 -0.65 1.11; C3 -0.88 -1.96 1.76; H4 0.06 -2.45 1.99; C5 -2.19 -2.29 2.26; H6 -2.41 -3.16 2.89; C7 -3.06 -1.13 2.13; H8 -3.92 -0.96 2.78; C9 -2.34 -0.11 1.42; H10 -2.49 0.97 1.53; Rh(s) -0.58 -0.92 -1.43; Rh(s) 1.85 -0.08 -0.54; Rh(s) -0.23 1.72 -0.65; Rh(s) -1.96 -2.70 0.09; Rh(s) -3.94 -0.86 0.11"}, "run_times": ["a search for a fragment's poses with the learned potential PET-MAD (82 atoms): 829 s on 16 vCPUs (Intel Xeon).", "relaxations with a learned potential, and not DFT (82 atoms): 17 s on one shared H100.", "rev-vdW-DF2 relaxation of a slab, 6 runs (72 to 82 atoms): 34 to 644 s each on 16 vCPUs (AMD EPYC, Intel Xeon).", "rev-vdW-DF2 single point on a slab, with a search for lower electronic states, 4 runs (72 to 82 atoms): 25 to 471 s each on 16 vCPUs (AMD EPYC).", "r²SCAN+rVV10 single point on a slab, with a search for lower electronic states, 2 runs (72 to 82 atoms): 122 to 270 s each on 16 vCPUs (AMD EPYC, Intel Xeon).", "optB88-vdW single point on a slab, with a search for lower electronic states, 2 runs (72 to 82 atoms): 38 to 54 s each on 16 vCPUs (AMD EPYC).", "RPBE single point on a slab, with a search for lower electronic states, 2 runs (72 to 82 atoms): 29 to 45 s each on 16 vCPUs (AMD EPYC).", "rev-vdW-DF2 force constants of an adsorbate by finite differences in the DFT code, 2 runs (82 atoms): 580 to 616 s each on 16 vCPUs (AMD EPYC)."]}